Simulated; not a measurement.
{"formula": "Mg3Ir2Cu", "space_group": "Cmmm", "property": "optical response and colour of a metal", "method": {"name": "r²SCAN", "program": "dft", "known_error": "In our tests on 21 metals, its reflectance near 633 nm missed the measured one by 4 percentage points in the median, but by 19 to 28 in copper, TiN and AuAl₂, and in an earlier test by 38 in VN."}, "notes": ["The spectrum is that of independent particles, without local fields or spin–orbit coupling. The free electrons' damping isn't calculated, but taken as 0.1 eV. The transitions between bands are smeared by 0.1 eV, and their lifetimes, which would smooth peaks and dips, are left out.", "A reflectance is a flat surface's at normal incidence, and the colour is that of its mirror reflection in daylight. They and ε are means over polarisations. The film is free-standing and has that mean ε, and the sunlight is AM1.5G. The sphere is far smaller than the wavelength, and a value for a range is a mean over photon energy.", "The lowest plasmon is taken as the first energy at which ε₁ rises through zero with an ε₂ under 2, or under 5 if that zero is sharp. The strongest peak of energy loss can lie far higher. Over 8 eV ε₁ often grazes zero, so the plasmon can be many eV wide, and another zero could have counted. Its energy hasn't been tested against measurement."], "structure": {"cell": {"a": 4.297, "b": 12.942, "c": 3.188}, "sites": [["Mg", "2a", 0, 0, 0], ["Mg", "4i", 0, 0.3283, 0], ["Ir", "4j", 0, 0.1605, 0.5], ["Cu", "2c", 0.5, 0, 0.5]], "relaxed_in": "r²SCAN", "starting_structure": "a calculated one from the Alexandria database"}, "values": {"unscreened_plasma_energy_of_free_electrons_eV": 5.26, "least_unscreened_plasma_energy_over_polarisations_eV": 4.22, "polarisation_of_plasmon_and_onset": "along b", "lowest_plasmon_eV": 15.42, "interband_onset_eV": null, "reflectance_percent": {"450 nm": 57, "550 nm": 59, "633 nm": 64, "650 nm": 65}, "permittivity_at_633_nm": {"ε1": -8.0, "ε2": 18}, "interband_ε2": {"0.5 eV": 34, "0.75 eV": 47, "1 eV": 41, "1.25 eV": 32, "1.5 eV": 27, "2 eV": 17, "3 eV": 11, "5 eV": 6.1}, "plasmonic_quality_−ε1/ε2_at_633_nm": 0.45, "colour_CIELAB": {"L*": 82, "a*": 2, "b*": 3, "C*": 4}, "sunlight_absorbed_by_an_opaque_piece_percent": 35, "daylight_through_a_10_nm_film_percent": 26, "width_of_hyperbolic_range_eV": 0.0, "absorption_of_a_small_sphere_in_water_um2_per_um3": {"400 to 700 nm": 19, "700 to 1350 nm": 3.8}, "mean_interband_ε2_from_800_to_2500_nm": 37}, "ground_state": {"method": "r²SCAN", "program": "dft", "energy_above_hull_meV_per_atom": 39, "magnetic_order": "none"}, "notes_on_the_results": {"notes": ["The free electrons' plasma energy is 5.26 eV (5.7 along a, 5.7 along b and 4.2 along c). The plasmon is given for light polarised along b, where the crystal conducts best. That polarisation's ε₁ first rises through zero at 6.81 eV, but with an ε₂ of 2.9 that is too damped to count as a plasmon. With such a loss a zero counts only if its width is under a fifth of its energy, and this one's width is 4.36 eV. The lowest zero that is sharp, or has little loss, is the plasmon at 15.42 eV.", "Up to 8 eV, the mean ε₂ of the transitions between bands has a local peak of 48 at 0.8 eV. For light polarised along b, the ε₂ of the transitions between bands is already over 1 at 0.3 eV, the lowest energy that is looked at, so no onset is given. A clear window, in which it stays under 1 just above the plasmon, is looked for only where the plasmon lies under 5 eV.", "At 633 nm, depending on the polarisation, it reflects 66% along a, 67% along b and 59% along c, a contrast of 8 points.", "The absorption of a small sphere of it in water has no strong, clear peak between 0.5 and 5 eV, but rises to 83 μm² per μm³ by 5 eV. The sphere's plasmon needs ε₁ near −3.5 and a small ε₂.", "From 0.70 eV to 1.65 eV, ε₁ is negative for one polarisation and positive for another, and that is the widest of several such stretches. But to count as hyperbolic it has to be larger in size than ε₂ in both, and no such range is 0.05 eV wide. Within that stretch it comes nearest at 1.04 eV, where ε is −27 + 50i along a, −31 + 46i along b and 13 + 30i along c."]}, "run_times": {"this_property": ["r²SCAN single point with independent-particle optics (6 atoms, 640 k-points, 160-point k-mesh for the optics, 80 bands, k·p interpolation between the k-points): 58 s on 4 vCPUs (AMD EPYC)."]}}